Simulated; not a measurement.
{"step": "Mo((CH3)3CN)2Cl2* → Mo(CH3C(CH2)(CH3)N)((CH3)3CN)Cl2* + H*", "covered_by": "Zn*, 25 in the cell, or 14.3 a nm²", "face": "Mo(110)", "about": "Part of a network of reactions for the thermal atomic layer deposition of Mo on itself. The slab was cut from the crystal at rev-vdW-DF2's lattice (a = 3.149 Å), and is 6.7 Å thick, with its lowest 50% of atoms held. In rev-vdW-DF2's tests of this slab with Cl, CO and an adatom, a finer k-mesh than the energies' moved an energy of adsorption by up to 0.03 eV (1.5%), a wider cell (where the site was the same) by 0.02 eV (0.8%), and more held layers by 0.02 eV (0.9%), where the percentages are of those energies' mean size. ", "method": "Plane-wave PAW DFT in our DFT code. rev-vdW-DF2 made the structures and vibrations, from starts that learned potentials proposed, and r²SCAN+rVV10, optB88-vdW and RPBE are single points on those structures. optB88-vdW is close kin to rev-vdW-DF2, so their agreement shows little. RPBE has no dispersion, so it binds large fragments too weakly, to the slab and to each other. A star marks what is adsorbed. Energies are electronic, with no zero-point energy unless they say so. PET-MAD ran with D3 dispersion. The slab is Mo100, with its lowest 50 atoms held, in a cell of 1.75 nm² by 30 Å, with a dipole correction. Its k-mesh is 2×2 shifted for structures and 3×3 for energies, which are extrapolated from a Gaussian smearing of 0.2 eV. Each energy had a search for lower electronic states. rev-vdW-DF2's also tested for a magnet, and the other methods have spin only where it found one. In a bond or a structure the slab's atoms are marked (s) and the layer's (l), and z is from the slab's highest atom under the layer alone. Atoms count as bonded within 1.22 times the sum of their covalent radii plus 0.1 Å, and hollows of different stacking aren't told apart. Wavenumbers are with the slab held still, so by the reduced mass the stretch of a bond to one of its atoms is too low, by up to about half where that atom is much the lighter. The layer is held still too, so the stretch of a heavy atom's bond to one of its light atoms can be several times too low. The layer serves as the surface. Its atoms stay near their places in the lowest arrangement found in which all touch the slab, and none of the slab's moves by over about 1.8 Å. Each energy is taken against that layer alone. Whatever the equation names is added to the whole layer. Whether such a layer would form, or last at a process's temperature, isn't tested here. Each reactant and product is at its lowest found, in a cell of its own with the whole layer.", "the_layer_alone_in_rev-vdW-DF2": {"copies_by_their_bonds": {"Zn to 4 Mo": 25}, "contacts_of_bonding_length_between_copies": {"Zn–Zn": 50}}, "search": "The learned potential PET-MAD began 18 scans and 40 guesses with the bonds half made, and refined the lowest. DFT tried 3 of its lowest paths, and a lower one may exist. Moves between sites are taken to be faster than the step.", "known_errors": ["Against 15 barriers of small molecules on Ru, Rh, Ir and NiAl, derived from measurements (three are those of functionals that match molecular beams, one of them RPBE), the mean absolute error was 0.41 eV (46% of the mean size) in rev-vdW-DF2, 0.50 (55%) in r²SCAN+rVV10, 0.35 (39%) in optB88-vdW and 0.16 (18%) in RPBE. On average rev-vdW-DF2 put the 7 from the gas 0.56 eV (77%) too low, the 5 splittings on the surface 0.29 eV (31%) too low and the 3 recombinations 0.28 eV (22%) too high. In rev-vdW-DF2, 29 differences between them of over 0.2 eV (0.87 on average) were 58% off, and 86% had the right sign. So rev-vdW-DF2 missed our pass mark (0.2 eV and 25%, with differences under 50% off and 85% right in sign). RPBE met it. Trends between faces are barely tested. No measured case had a halogen, a precursor or a large ligand, or was on Mo or a silicide.", "In all 26 whole reactions that were checked against tabulated enthalpies (of metal halides, carbonyls and RuO₄), all four methods put the way from the gaseous precursor to the film too far uphill, by a mean 1.6 to 1.9 eV a molecule (47% to 57% of the mean size). Their spread doesn't show this error, and how it's shared among the steps is unknown.", "That check is of clean faces. Among spectators only two values were checked, water's binding among O on Ru and CO's barrier to burning among O on Rh (with 0.44 of a layer, against the measured 0.5), and the mean absolute error was 0.18 eV (20% of the mean size) in rev-vdW-DF2, 0.33 (37%) in r²SCAN+rVV10, 0.18 (21%) in optB88-vdW and 0.27 (30%) in RPBE. These are too few for a pass.", "A lower arrangement may exist. A fragment that is no step's reactant has seldom had such a start.", "Of 161 random states and tops on covered faces, a search twice as long from another seed found one lower by over 0.1 eV for 29 (18%), by 1.12 eV at most, and only a higher one for 25. It found one for 1 of the 2 that had none.", "In 14 random cases with no spin in the narrower cells, VASP's r²SCAN+rVV10 gave the saddles' heights over their two ends within 0.008 eV of this program's on average (1.0% of their mean size), and 0.04 eV at worst."], "outcome": "The top is a saddle that was converged on DFT's forces, with a negative curvature along its mode. DFT relaxations from its two sides gave the structures before and after it. Those could stop at 0.05 eV/Å, so either may be a shelf and no true minimum.", "top_above_the_reactants_eV": {"covered": {"rev-vdW-DF2": 1.73, "r²SCAN+rVV10": 1.74, "optB88-vdW": 1.79, "RPBE": 1.95, "range": "0.22 eV, 12% of their mean size (0.06 eV without RPBE)"}, "clean": {"rev-vdW-DF2": 0.7, "r²SCAN+rVV10": 0.73, "optB88-vdW": 0.81, "RPBE": 0.86}}, "top_above_the_free_molecule_eV": {"covered": {"rev-vdW-DF2": 0.34, "r²SCAN+rVV10": -0.24, "optB88-vdW": 0.2, "RPBE": 2.79, "range": "3.03 eV, 339% of their mean size (0.58 eV without RPBE)", "signs": "differ"}, "clean": {"rev-vdW-DF2": -4.83, "r²SCAN+rVV10": -5.39, "optB88-vdW": -4.73, "RPBE": -1.46}}, "rise_of_the_top_from_the_clean_face_eV": {"rev-vdW-DF2": 5.18, "r²SCAN+rVV10": 5.15, "optB88-vdW": 4.93, "RPBE": 4.25, "range": "0.93 eV, 19% of their mean size (0.25 eV without RPBE)", "signs": "agree"}, "rates": {"about": "By transition-state theory, at kT/h over the highest in free energy of the top and the two sides, with no tunnelling, diffusion or count of equivalent paths. Where two fragments meet, a constant is per site, and is to be multiplied by both coverages. The adsorbate's atoms vibrate harmonically on a rigid slab, with imaginary modes and those under 50 cm⁻¹ raised to that, which understates the entropy of what is loosely bound. They leave out the layer's own vibrations and the entropy of its arrangements. The products apart have no energy here, so no rise to them is counted.", "°C": [200, 300, 400], "forward": {"rev-vdW-DF2_zero_point_change_to_the_top_eV": -0.2, "rev-vdW-DF2_prefactor_over_the_top_at_300_°C_per_s": "1.6e+12", "log10_rate_constant_per_s": {"rev-vdW-DF2": [-4.2, -1.3, 0.8], "r²SCAN+rVV10": [-4.3, -1.4, 0.7], "optB88-vdW": [-4.8, -1.8, 0.3], "RPBE": [-6.5, -3.2, -0.9], "range": [2.3, 1.9, 1.7], "range_without_RPBE": [0.6, 0.5, 0.5]}}, "from_the_gas": {"about": "Of an ideal gas that is trapped at every collision, and then either leaves or takes this step, on 15 sites a nm².", "collisions_per_site_and_s_at_10_Pa": [4600.0, 4200.0, 3900.0], "log10_chance_per_collision": {"rev-vdW-DF2": [-9.0, -8.5, -8.1], "r²SCAN+rVV10": [-2.7, -3.4, -3.8], "optB88-vdW": [-7.4, -7.2, -7.0], "RPBE": [-35.0, -30.0, -26.4], "range": [32.3, 26.6, 22.6], "range_without_RPBE": [6.3, 5.1, 4.3]}}}, "in_rev-vdW-DF2": {"apart": {"Mo((CH3)3CN)2Cl2*": "Mo to 3 Zn; N to 1 Zn; Cl to 1 Zn (×2)"}, "along_the_path": {"before": {"eV_against_the_top_on_the_structures_mesh": -1.73, "parting_C11–H14_Å": 1.1, "bonded": "Mo to 3 Zn; N to 1 Zn; Cl to 1 Zn (×2)"}, "top": {"eV_against_the_top_on_the_structures_mesh": 0.0, "parting_C11–H14_Å": 1.77, "bonded": "Mo to 3 Zn; C to 1 Zn; H to 2 Zn; N to 1 Zn; Cl to 1 Zn (×2)"}, "after": {"eV_against_the_top_on_the_structures_mesh": -0.81, "parting_C11–H14_Å": 3.32, "bonded": "Mo to 3 Zn; C to 1 Zn; H to 1 Zn; N to 1 Zn; Cl to 1 Zn (×2)"}}, "at_the_top": {"bonds_to_the_slab_Å": {"Mo1–Zn(l)": [2.62, 2.98, 3.16], "C11–Zn(l)": [2.21], "H14–Zn(l)": [1.73, 1.87], "N15–Zn(l)": [2.1], "Cl30–Zn(l)": [2.45], "Cl31–Zn(l)": [2.31]}, "own_bonds_Å": {"C2–C6": 1.54, "C6–C7": 1.54, "C6–C11": 1.53, "Mo1–N15": 1.84, "C6–N15": 1.47, "C16–C20": 1.54, "C20–C21": 1.54, "C20–C25": 1.54, "Mo1–N29": 1.73, "C20–N29": 1.45, "Mo1–Cl30": 2.47, "Mo1–Cl31": 2.77}, "bader_charge_e": -1.13, "bader_charges_e": {"Mo1": 1.6, "C2": 0.02, "C6": 0.36, "C7": 0.02, "C11": -0.22, "N15": -1.08, "C16": 0.03, "C20": 0.38, "C21": 0.03, "C25": 0.02, "N29": -0.98, "Cl30": -0.59, "Cl31": -0.62}, "work_function_eV": {"the_layer_alone": 4.58, "with_it": 4.1}, "wavenumbers_cm-1": "1062i 29 38 47 54 59 84 98 113 120 132 143 150 166 177 189 205 224 226 233 249 265 271 290 294 298 316 353 358 381 392 461 485 491 526 531 575 617 722 787 820 888 898 903 915 937 971 998 1007 1011 1021 1026 1110 1131 1164 1185 1188 1191 1197 1223 1332 1333 1340 1354 1369 1392 1401 1416 1418 1430 1433 1434 1438 1440 1448 1466 2900 2924 2935 2942 2946 2949 2976 3001 3004 3009 3014 3017 3021 3022 3030 3034 3055", "structure_Å": "Mo1 0.00 0.00 4.51; C2 2.29 -3.15 5.36; H3 2.25 -3.70 4.41; H4 1.33 -3.29 5.87; H5 3.09 -3.60 5.97; C6 2.56 -1.65 5.14; C7 2.61 -0.96 6.52; H8 2.80 0.11 6.40; H9 1.66 -1.09 7.05; H10 3.42 -1.41 7.12; C11 3.92 -1.40 4.48; H12 4.15 -0.33 4.47; H13 4.73 -1.91 5.02; H14 4.23 -2.76 3.38; N15 1.45 -1.11 4.34; C16 -0.76 1.99 7.74; H17 -1.75 1.93 7.26; H18 -0.78 2.81 8.48; H19 -0.56 1.05 8.27; C20 0.33 2.27 6.70; C21 1.71 2.37 7.38; H22 2.51 2.48 6.62; H23 1.72 3.26 8.03; H24 1.92 1.49 7.99; C25 0.04 3.56 5.93; H26 0.82 3.75 5.18; H27 0.02 4.42 6.62; H28 -0.93 3.50 5.41; N29 0.33 1.17 5.75; Cl30 -1.59 -1.89 4.64; Cl31 -2.47 1.26 4.52; Zn(l) -1.51 -1.56 2.21; Zn(l) 1.28 -1.51 2.29; Zn(l) 0.44 1.27 2.27; Zn(l) 4.04 -1.44 2.27; Zn(l) 4.87 -4.08 2.22; Zn(l) -2.36 1.13 2.21"}}, "notes": ["In RPBE the reactant lies above the free molecule at this structure, so barriers and rates from that state mean little there."], "doubts": ["Some of these results are doubtful; see the notes after them."], "notes_on_the_results": {"doubts": ["In rev-vdW-DF2 1 of 5 starts of Mo((CH3)3CN)2Cl2* didn't stay as they were. The lowest of those became Mo((CH3)3CN)2Cl* + Cl*, 0.19 eV below the given state, which may be short-lived.", "In rev-vdW-DF2 1 of 5 starts of Mo((CH3)3CN)2Cl2* on the clean face didn't stay as they were. The lowest of those became Mo((CH3)3CN)2Cl* + Cl*, 0.01 eV below the given state, which may be short-lived.", "On PET-MAD 58 of 112 starts of Mo((CH3)3CN)2Cl2* on the clean face broke up, so it may split as it lands. Its state is only the lowest that stayed whole."]}, "run_times": ["a search for a fragment's layers with the learned potential PET-MAD (137 atoms): 2,254 s on 16 vCPUs (AMD EPYC).", "anneals by molecular dynamics, and relaxations with a learned potential, and not DFT (125 atoms): 164 s on one shared H100.", "relaxations with a learned potential, and not DFT (125 atoms): 1 s on one shared H100.", "rev-vdW-DF2 relaxation of a slab in our DFT code (125 atoms): 340 s on 16 vCPUs (Intel Xeon).", "rev-vdW-DF2 single point on a slab in our DFT code, with a search for lower electronic states, 2 runs (125 atoms): 141 to 815 s each on 16 vCPUs (AMD EPYC, Intel Xeon).", "a search for a fragment's poses with the learned potential PET-MAD (156 atoms): 2,491 s on 16 vCPUs (Intel Xeon).", "a search for a step's saddles with the learned potential PET-MAD (156 atoms): 1,697 s on 16 vCPUs (Intel Xeon).", "rev-vdW-DF2 search for a saddle and its ends in our DFT code, with the learned potential PET-MAD choosing the steps (156 atoms): 4,188 s on 16 vCPUs (AMD EPYC).", "a run of our DFT code that needed more memory, 2 runs (125 to 156 atoms): 237 to 448 s each on 16 vCPUs (AMD EPYC, Intel Xeon).", "rev-vdW-DF2 single point on a slab in our DFT code, with a search for lower electronic states, 2 runs (125 to 156 atoms): 629 to 1,016 s each on 32 vCPUs (Intel Xeon).", "r²SCAN+rVV10 single point on a slab in our DFT code, with a search for lower electronic states, 2 runs (125 to 156 atoms): 1,085 to 1,490 s each on 16 vCPUs (AMD EPYC, Intel Xeon).", "optB88-vdW single point on a slab in our DFT code, with a search for lower electronic states, 2 runs (125 to 156 atoms): 307 to 374 s each on 16 vCPUs (Intel Xeon).", "RPBE single point on a slab in our DFT code, with a search for lower electronic states, 2 runs (125 to 156 atoms): 145 to 228 s each on 16 vCPUs (AMD EPYC, Intel Xeon).", "rev-vdW-DF2 force constants of an adsorbate by finite differences in our DFT code, 6 runs (156 atoms): 1,602 to 4,353 s each on 16 vCPUs (AMD EPYC, Intel Xeon)."]}